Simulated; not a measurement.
{"formula": "SrGeOS2", "space_group": "P2_12_12_1", "property": "second-order optical susceptibility", "method": {"name": "r²SCAN perturbation theory to third order, for the electrons at low frequency with the ions held", "program": "The DFT code, with our own scripts for the figures over directions", "known_error": "In our tests on 17 crystals with gaps over 1.5 eV in r²SCAN, a main entry was typically 15% from the one measured with infrared light and at worst 3 times it, in NaNO₂, and small entries were far rougher."}, "notes": ["The response has local fields but no excitons, and keeps r²SCAN's own gap, which is about 3.7 eV on its k-mesh, though a mesh can miss the band edges.", "d is half of χ⁽²⁾, in Voigt's notation with x, y and z along a, b and c. Symmetry, and Kleinman's at low frequency, gives the entries that aren't listed, and all change sign in the inverted crystal.", "A powder's d is Kurtz and Perry's root mean square over orientations, which ignores phase matching. The largest d is a size, without its sign.", "Miller's ratio is the powder's d over the cube of the mean linear susceptibility.", "The remaining notes are on the crystal's structure and ground state.", "The gap in r²SCAN is typically 20 to 30% too narrow, by our tests."], "values": {"powder_d_pm_per_V": 0.66, "largest_d_with_pump_and_harmonic_polarised_alike_pm_per_V": 0.9, "light_polarised_for_that_d": "at θ = 55° from z and φ = 45° from x", "d_pm_per_V": {"d14": -0.78}, "refractive_indices_for_light_polarised": {"along a": 1.903, "along b": 2.031, "along c": 2.0}, "miller_ratio_pm_per_V": 0.027}, "structure": {"cell": {"a": 4.69, "b": 8.106, "c": 12.205}, "sites": [["Sr", "4a", 0.1114, 0.0799, 0.1434], ["Ge", "4a", 0.2392, 0.3436, 0.5687], ["O", "4a", 0.022, 0.823, 0.0372], ["S", "4a", 0.0909, 0.4158, 0.0312], ["S", "4a", 0.1086, 0.2622, 0.7299]], "relaxed_in": "r²SCAN", "starting_structure": "a guess, made by putting other elements into another crystal's structure, and relaxing or resizing it with learned potentials"}, "ground_state": {"method": "r²SCAN", "program": "dft", "energy_above_hull_meV_per_atom": 0, "magnetic_order": "none"}, "run_times": {"this_property": ["r²SCAN DFPT Raman tensors and χ⁽²⁾ with their ground state (20 atoms, 16 k-points, 30-point k-mesh for the density and further k-points of its own for the field's response): 3.0 min on 16 vCPUs (AMD EPYC)."]}}